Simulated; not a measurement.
{"formula": "Ba2Pd4Bi3As", "space_group": "P-4m2", "property": "Bader charges", "method": {"name": "r²SCAN+rVV10, with Bader's analysis of the density", "program": "our DFT code", "known_error": "In our tests on over 100 crystals, our DFT code's and VASP's mean charges of an element differed by 0.01 e in the median, and by about 0.3 e at most, in perchlorates, where our DFT code's match a calculation with all the electrons."}, "notes": ["Sites are numbered by element in the order of the structure's list, and are given only where an element's atoms differ by 0.05 e or more.", "A Bader charge is not an oxidation state: in a salt it's usually smaller, and in an alloy it also counts how the atoms share the space.", "Our own script averages the atoms' charges, and gives any maximum of the density on a bond between two like atoms of a non-metal or metalloid to those atoms.", "Electrons between the atoms, as in an electride, count as an atom's unless the density has a maximum there.", "The values leave out spin–orbit coupling."], "values": {"mean_charges_e": {"Ba": 1.29, "Pd": -0.54, "Bi": 0.01, "As": -0.43}, "charges_of_unlike_sites_e": {"Bi1": 0.13, "Bi2": -0.05}, "mean_basin_volumes_Å3": {"Ba": 26.4, "Pd": 22.4, "Bi": 27.4, "As": 23.7}}, "structure": {"cell": {"a": 4.822, "c": 10.684}, "sites": [["Ba", "2g", 0, 0.5, 0.253], ["Pd", "1a", 0, 0, 0], ["Pd", "1b", 0.5, 0.5, 0], ["Pd", "2g", 0, 0.5, 0.612], ["Bi", "1c", 0.5, 0.5, 0.5], ["Bi", "2g", 0, 0.5, 0.8727], ["As", "1d", 0, 0, 0.5]], "relaxed_in": "r²SCAN+rVV10", "starting_structure": "a calculated one from the Alexandria database"}, "ground_state": {"method": "r²SCAN+rVV10", "program": "our DFT code", "energy_above_hull_meV_per_atom": 36, "magnetic_order": "none"}, "run_times": {"this_property": ["Our DFT code, r²SCAN+rVV10 single point with Bader charges (10 atoms, 384 k-points): 54 s on 4 vCPUs (AMD EPYC)."]}}